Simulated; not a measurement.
{"formula": "Zr4AlAs", "space_group": "P4/mcc", "property": "Bader charges", "method": {"name": "r²SCAN, with Bader's analysis of the density", "program": "our DFT code", "known_error": "In our tests on over 100 crystals, our DFT code's and VASP's mean charges of an element differed by 0.01 e in the median, and by about 0.3 e at most, in perchlorates, where our DFT code's match a calculation with all the electrons."}, "notes": ["A Bader charge is not an oxidation state: in a salt it's usually smaller, and in an alloy it also counts how the atoms share the space.", "Our own script averages the atoms' charges, and gives any maximum of the density on a bond between two like atoms of a non-metal or metalloid to those atoms.", "Electrons between the atoms, as in an electride, count as an atom's unless the density has a maximum there."], "structure": {"cell": {"a": 6.664, "c": 5.493}, "sites": [["Zr", "8m", 0.158, 0.3496, 0], ["Al", "2a", 0, 0, 0.25], ["As", "2c", 0.5, 0.5, 0.25]], "relaxed_in": "r²SCAN", "starting_structure": "a calculated one from the Alexandria database"}, "values": {"mean_charges_e": {"Zr": 0.71, "Al": -1.32, "As": -1.54}, "mean_basin_volumes_Å3": {"Zr": 19.4, "Al": 22.2, "As": 22.2}}, "ground_state": {"method": "r²SCAN", "program": "our DFT code", "energy_above_hull_meV_per_atom": 50, "magnetic_order": "none"}, "notes_on_the_results": {"notes": ["The remaining notes are on the crystal's structure and ground state.", "The crystal lies 50 meV per atom above another structure of this formula, one from our own calculations in space group I422."]}, "run_times": {"this_property": ["Our DFT code, r²SCAN single point with Bader charges (12 atoms, 360 k-points): 38 s on 4 vCPUs (AMD EPYC)."]}}